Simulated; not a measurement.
{"formula": "Ca2PdAuP2", "space_group": "P-6m2", "property": "orbital make-up of the electronic states", "method": {"name": "r²SCAN, with Löwdin's projections of the states", "program": "our DFT code", "known_error": "In our tests on 61 crystals, our DFT code and VASP agreed within 0.05 eV on a centre and 1 point on a share nine times in ten, but another choice of orbitals often changes a share by 10 to 60% of itself, and typically moves a centre by 0.1 eV, or by 0.3 for an early metal's d and 0.7 for a metal's p."}, "notes": ["Our DFT code projects the states on free atoms' orbitals, made orthogonal by Löwdin's method, and our own script averages over energy, so counts and shares are approximate.", "A shell's centre is the mean energy of the middle 80% of its filled states, over all its element's atoms, and its marks are the means around their 10% and 90% points. Its count includes its share of the bonds, so a formally empty shell has one too.", "Energies are from the Fermi level, and states are counted down to −12 eV, or −17 for P 3p. A shell may have gaps between its marks, so its centre is a mean and needn't be a level. Weight in a distant band can pull a mark far out, and the centre too.", "Densities of states are of both spins, and are converged to about 5%, except beside narrow peaks and in dips. Those at the Fermi level are averaged over about 0.1 eV, so beside a steep edge they take in its tail.", "The rest of the states lies in shells that aren't named, such as most elements' outer s, or in no orbital, as between the atoms. Most metals' empty p shells aren't projected on, so their neighbours' counts and shares take in part of that weight.", "The empty d shell of Ca is projected on for the shares, and not for the counts.", "The d shell of Ca is wide enough to take in part of the neighbours' states, so its weight at the Fermi level can be too high.", "These states are calculated without spin–orbit coupling, which would split Au 5d."], "values": {"filled_shells": {"Pd 4d": {"electrons_per_atom": 9.4, "centre_eV": -3.14, "lower_mark_eV": -4.8, "upper_mark_eV": -1.3}, "Au 5d": {"electrons_per_atom": 9.6, "centre_eV": -5.32, "lower_mark_eV": -6.7, "upper_mark_eV": -3.3}, "P 3p": {"electrons_per_atom": 4.4, "centre_eV": -2.99, "lower_mark_eV": -6.2, "upper_mark_eV": -0.6}}, "states_at_the_fermi_level_per_eV_per_atom": 0.17, "mean_states_per_eV_per_atom_in_ranges_from_the_fermi_level": {"−1.5 to 0 eV": 0.57, "−0.3 to 0 eV": 0.26, "0 to 0.3 eV": 0.16, "0 to 1.5 eV": 0.19}, "shares_at_the_fermi_level_percent": {"P 3p": 45, "Pd 4d": 20, "Ca 3d": 16, "Au 5d": 7, "the rest": 13}, "states_at_the_fermi_level_per_eV_per_atom_of_its_element": {"Ca 3d": 0.082, "Pd 4d": 0.2, "Au 5d": 0.068, "P 3p": 0.23}}, "structure": {"cell": {"a": 4.15, "c": 8.194}, "sites": [["Ca", "2g", 0, 0, 0.2407], ["Pd", "1c", "1/3", "2/3", 0], ["Au", "1f", "2/3", "1/3", 0.5], ["P", "1d", "1/3", "2/3", 0.5], ["P", "1e", "2/3", "1/3", 0]], "relaxed_in": "r²SCAN", "starting_structure": "a calculated one from the Open Quantum Materials Database"}, "ground_state": {"method": "r²SCAN", "program": "our DFT code", "energy_above_hull_meV_per_atom": 0, "magnetic_order": "none"}, "notes_on_the_results": {"notes": ["Within 1.5 eV of the Fermi level the density of states, per eV and atom and averaged over about 0.1 eV, is highest (0.80) at −0.45 eV. Within 1.5 eV of the Fermi level it is lowest (0.082) at +0.95 eV."]}, "run_times": {"this_property": ["Our DFT code, r²SCAN single point with density of states, 2 runs (6 atoms, 500 k-points, 2,592-point k-mesh for the density of states): 40 s each on 4 vCPUs (AMD EPYC).", "Of these, the runs added for the analysis of the shells (methods run: r²SCAN) used 2.7 vCPU-minutes.", "Of these, the runs added for the analysis of the Fermi level (methods run: r²SCAN) used 2.7 vCPU-minutes.", "A calculation may also rest on runs that weren't added for it."]}}